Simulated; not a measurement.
{"material": "amorphous Sb₂₀Se₈₀", "family": "selector and phase-change alloys", "design": {"base": "Se", "second": "Sb", "second_percent": 20, "third": null, "third_percent": 0, "fourth": null, "fourth_percent": 0}, "nominal_atomic_percent": {"Sb": 20.0, "Se": 80.0}, "method": "One cell of this glass, which learned potentials quenched from the melt and DFT then relaxed. One cell's values scatter about the glass's. The melts were cooled under a load, which was chosen to bring six trial glasses near their measured densities. So fast a quench leaves more disorder than a real glass has, and the composition may really crystallise or unmix. VASP then calculated the cells in r²SCAN+rVV10 at one k-point, without spin. A cell counts as relaxed if no force is over 0.15 eV/Å. A learned potential proposes how the ions follow a strain or a field, and directions in which it slides are pinned. That can leave one cell's modulus a fifth too high. The moduli are Voigt's averages, an upper bound. Neighbours are counted within 0.4 Å of the sum of their covalent radii but not across four-membered rings, and their means are over the atoms. The mean bond length averages each kind of bond's median. The formation energy is from the elements' crystals and molecules, whose runs had their own cutoff and k-meshes, with no correction. The electrons' responses are plain r²SCAN's. The spectrum is of independent electrons on a finer mesh, with the empty bands raised by HSE06's shift. Tauc's line is fitted where α is 100,000 to 400,000 per cm. The index is at 1550 nm, from that spectrum alone. The index leaves out the defects' absorption, below the Tauc gap or under 0.25 eV in r²SCAN. A nearly gapless cell's index can be a fifth from the others'.", "check_against_measurements": {"summary": "Against measurements on chalcogenide films and glasses, this method's mean error, and its root-mean-square error in a change, were: density 3% low and 4% (32 cases, and 1 with no value); Young's modulus 14% low and 20% (32 cases); index 7% high and 11% (18 cases); dielectric constant κ 4% high and 24% (8 cases, and 2 with no value); Tauc gap 22% low and 29% (27 cases). Over amorphous materials of all sorts, they were 1% high and 2% for 50 bond lengths, and 1% high and 13% for 53 coordination numbers. Between like materials the Tauc gap did no better than predicting no change. There were too few cases to judge dielectric constant κ. No formation energy or thermal conductivity was compared.", "properties": {"density": {"bar": "met", "least_change_taken_as_resolved": "10%"}, "Young's modulus": {"bar": "missed, with an error in a change of 20%, against a bar of 13% and 44% for predicting no change", "least_change_taken_as_resolved": "22%"}, "refractive index": {"bar": "missed, with an error in a change of 11%, against a bar of 3.5% and 22% for predicting no change", "least_change_taken_as_resolved": "13%"}, "mean bond length": {"bar": "missed, with an error in a change of 2.7% among films, against a bar of 2% and 22% for predicting no change", "least_change_taken_as_resolved": "4%"}, "mean coordination number": {"bar": "missed, with an error in a change of 13% (15% among films), against a bar of 10% and 69% for predicting no change", "least_change_taken_as_resolved": "17%"}}, "failed": {"Tauc gap, between like materials": "an error in a change of 29%, against a bar of 9% and 24% for predicting no change"}}, "atoms_in_the_cell": {"Sb": 20, "Se": 80}, "density_g_per_cm3": 4.609, "mean_bond_length_angstrom": 2.518, "formation_energy_ev_per_atom": -0.026, "failures": ["It gave no elastic constants. They came out unstable, which this method's noise can cause."], "structure_from_the_learned_potential": {"cubic_cell_side_angstrom": 14.38, "positions_angstrom": {"Sb": [[3.38, 9.177, 1.381], [4.402, 6.026, 13.667], [6.216, 9.642, 12.841], [11.78, 7.33, 1.667], [7.718, 0.048, 4.114], [7.528, 14.321, 7.869], [7.719, 7.026, 7.821], [5.407, 2.248, 12.834], [13.804, 11.99, 11.452], [6.81, 10.579, 8.65], [7.851, 3.376, 10.245], [1.661, 1.417, 5.839], [13.85, 4.014, 12.712], [7.217, 11.821, 1.722], [7.443, 13.231, 11.524], [1.079, 6.761, 6.253], [7.865, 3.414, 6.334], [2.395, 2.669, 2.07], [9.85, 10.227, 11.225], [0.561, 13.562, 2.177]], "Se": [[2.88, 0.161, 1.624], [10.21, 5.628, 10.616], [4.772, 11.18, 0.463], [13.945, 1.691, 3.621], [8.692, 6.313, 1.401], [12.438, 3.909, 6.098], [13.334, 0.321, 12.949], [0.362, 7.875, 13.472], [0.487, 10.068, 8.52], [10.122, 2.154, 1.361], [14.243, 8.241, 1.35], [9.598, 9.225, 3.645], [5.606, 12.489, 7.428], [7.042, 14.167, 0.556], [8.41, 6.957, 13.504], [4.077, 8.281, 12.266], [8.68, 2.143, 12.609], [11.132, 5.2, 8.492], [3.167, 5.569, 7.22], [0.002, 5.231, 3.333], [10.511, 4.028, 14.3], [5.817, 1.741, 10.186], [9.518, 3.202, 3.328], [11.196, 13.638, 13.024], [2.939, 6.409, 9.448], [6.384, 4.67, 8.039], [9.823, 6.008, 6.588], [0.642, 6.451, 9.836], [7.829, 8.304, 2.452], [5.451, 11.418, 11.041], [13.447, 0.927, 0.894], [1.185, 11.914, 0.174], [12.437, 4.873, 1.014], [8.673, 9.649, 6.708], [14.288, 4.236, 10.121], [2.333, 9.814, 9.935], [6.079, 1.466, 6.317], [6.482, 4.791, 4.415], [3.164, 1.942, 7.973], [6.127, 7.816, 5.916], [13.013, 10.873, 4.977], [12.039, 11.43, 7.02], [0.62, 0.674, 9.989], [3.099, 13.732, 5.035], [7.942, 8.563, 10.83], [3.357, 2.821, 4.528], [6.178, 12.321, 4.014], [12.182, 0.641, 4.772], [11.129, 8.321, 13.329], [12.747, 6.657, 4.207], [10.073, 0.604, 11.453], [9.035, 12.21, 9.562], [5.097, 14.116, 13.415], [1.97, 6.444, 3.826], [9.394, 13.625, 2.212], [1.255, 5.702, 13.571], [0.334, 4.308, 6.757], [6.794, 5.328, 12.868], [4.626, 3.411, 1.09], [8.765, 11.619, 13.18], [13.253, 9.749, 10.19], [9.262, 13.632, 6.025], [1.733, 10.322, 4.623], [1.438, 2.336, 13.3], [3.869, 9.461, 3.947], [2.305, 11.892, 6.252], [13.547, 10.903, 13.951], [12.042, 6.804, 11.8], [4.993, 8.66, 7.805], [2.659, 14.305, 9.005], [10.961, 10.378, 2.009], [3.112, 2.757, 11.682], [5.047, 7.177, 1.528], [2.039, 11.788, 11.228], [13.322, 13.658, 9.292], [11.587, 12.11, 3.443], [9.344, 2.121, 8.603], [12.382, 1.684, 6.874], [7.145, 3.325, 2.732], [10.753, 9.598, 7.764]]}}, "structure_relaxed_by_dft": {"cubic_cell_side_angstrom": 14.664, "positions_angstrom": {"Sb": [[3.421, 9.53, 1.003], [4.899, 6.684, 13.831], [6.642, 10.185, 12.532], [12.38, 7.177, 1.516], [7.397, 13.938, 4.215], [7.523, 0.264, 7.785], [7.146, 6.97, 8.659], [5.872, 2.454, 13.81], [14.228, 12.258, 11.887], [7.128, 11.288, 8.581], [7.845, 3.126, 10.25], [1.897, 0.55, 5.408], [0.202, 3.653, 13.102], [7.012, 11.518, 1.268], [7.309, 14.078, 11.748], [0.247, 6.183, 7.108], [7.979, 3.761, 6.104], [2.165, 2.585, 1.731], [10.238, 11.195, 11.339], [0.589, 13.686, 2.371]], "Se": [[2.649, 0.131, 1.213], [10.004, 6.145, 11.37], [4.526, 11.825, 0.508], [13.443, 1.834, 3.451], [9.044, 6.687, 1.692], [12.929, 2.926, 7.956], [14.062, 14.652, 13.285], [0.523, 7.581, 13.92], [0.526, 10.253, 8.888], [10.409, 2.31, 0.877], [0.276, 7.7, 1.602], [10.474, 9.066, 4.005], [5.763, 13.046, 7.236], [7.399, 14.156, 0.974], [8.768, 7.266, 14.064], [4.878, 8.398, 11.853], [9.115, 1.703, 12.345], [10.483, 5.414, 9.206], [2.688, 6.458, 7.833], [14.189, 4.89, 3.99], [11.116, 4.029, 14.045], [6.047, 1.259, 9.858], [9.935, 3.456, 2.818], [11.765, 14.177, 13.118], [2.446, 6.224, 10.224], [6.383, 4.549, 8.029], [9.548, 6.93, 7.621], [0.24, 6.752, 10.661], [8.463, 8.697, 2.861], [5.604, 11.981, 10.914], [13.373, 0.587, 1.429], [1.02, 11.781, 0.549], [12.99, 4.778, 0.578], [8.722, 10.226, 6.65], [13.774, 4.689, 10.953], [2.283, 9.986, 10.424], [6.289, 1.808, 6.046], [6.787, 4.957, 4.066], [3.335, 1.144, 7.533], [5.954, 8.14, 6.684], [13.307, 11.917, 5.793], [11.787, 12.127, 7.556], [0.601, 0.686, 10.018], [3.598, 13.511, 4.322], [8.365, 9.471, 10.633], [2.694, 2.754, 4.301], [6.879, 11.35, 3.854], [11.709, 1.034, 4.907], [11.111, 9.356, 13.179], [12.291, 6.28, 3.973], [10.939, 0.664, 11.172], [8.947, 13.091, 9.439], [5.141, 0.045, 13.342], [1.191, 6.414, 4.689], [9.285, 14.142, 2.449], [1.806, 5.622, 13.683], [0.494, 3.629, 7.578], [7.233, 5.593, 13.439], [4.659, 3.286, 1.287], [9.004, 12.348, 13.266], [13.514, 10.036, 10.498], [9.222, 13.941, 6.07], [1.723, 10.317, 4.535], [2.397, 2.341, 12.26], [3.5, 9.105, 3.579], [2.917, 11.851, 5.852], [13.741, 10.926, 14.233], [11.917, 7.46, 12.051], [5.041, 9.601, 8.253], [2.503, 14.25, 9.077], [11.907, 10.403, 2.69], [4.346, 3.657, 12.013], [5.641, 8.14, 1.184], [2.16, 12.042, 11.582], [13.588, 13.789, 9.668], [12.011, 12.449, 3.868], [9.418, 2.064, 8.5], [12.93, 0.815, 6.909], [7.541, 3.17, 2.755], [10.713, 10.049, 7.838]]}}, "run_times": ["melt and quench on a learned NEP in LAMMPS, and an anneal on PET-MAD-S 1.6, 6 runs (100 atoms): 1,118 to 1,157 s each on 4 vCPUs (AMD EPYC).", "r²SCAN+rVV10 relaxation in VASP, 6 runs (100 atoms): 1,030 to 1,929 s each on 16 vCPUs (AMD EPYC, Intel Xeon).", "r²SCAN response to a field in VASP, 3 runs (100 atoms): 2,353 to 4,816 s each on 16 vCPUs (AMD EPYC).", "r²SCAN+rVV10 force constants in VASP, 3 runs (100 atoms): 461 to 782 s each on 16 vCPUs (AMD EPYC, Intel Xeon).", "r²SCAN+rVV10 elastic constants in VASP, 5 runs (100 atoms): 783 to 1,326 s each on 16 vCPUs (AMD EPYC, Intel Xeon).", "HSE06 levels in VASP, 4 runs (100 atoms): 154 to 1,240 s each on 16 vCPUs (AMD EPYC).", "r²SCAN optical spectrum in VASP, 4 runs (100 atoms): 406 to 782 s each on 16 vCPUs (AMD EPYC, Intel Xeon).", "r²SCAN response to a field in VASP, with no result: 93 s on 16 vCPUs (AMD EPYC).", "r²SCAN+rVV10 elastic constants in VASP, with no result: 1,143 s on 16 vCPUs (AMD EPYC)."]}